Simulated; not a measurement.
{"formula": "Li3Cu4F12", "space_group": "Im-3", "property": "optical response and colour of a metal", "method": {"name": "r²SCAN", "program": "dft", "known_error": "In our tests on 21 metals, its reflectance near 633 nm missed the measured one by 4 percentage points in the median, but by 19 to 28 in copper, TiN and AuAl₂, and in an earlier test by 38 in VN."}, "notes": ["The spectrum is that of independent particles, without local fields or spin–orbit coupling. The free electrons' damping isn't calculated, but taken as 0.1 eV. The transitions between bands are smeared by 0.1 eV, and their lifetimes, which would smooth peaks and dips, are left out.", "A reflectance is a flat surface's at normal incidence, and the colour is that of its mirror reflection in daylight. They and ε are means over polarisations. The film is free-standing and has that mean ε, and the sunlight is AM1.5G. The sphere is far smaller than the wavelength, and a value for a range is a mean over photon energy. The dip is the lowest clear local minimum from 390 to 750 nm, and its place is only rough.", "r²SCAN puts the filled d bands of Cu too high, so any transitions from them begin too low, in a true metal by some tenths of an eV. These are the figures of the magnetic order that is given, and can change much with that order. The plasma energy and colour can be far off if the moments are false.", "The lowest plasmon is taken as the first energy at which ε₁ rises through zero with an ε₂ under 2, or under 5 if that zero is sharp. The strongest peak of energy loss can lie far higher.", "The remaining notes are on the crystal's structure and ground state.", "Without a U, r²SCAN can turn an insulating oxide or halide with moments into a metal.", "r²SCAN can give a metal moments that are too large, or that the real one lacks, and can choose the wrong order."], "caution": "The crystal's structure or ground state is in some doubt; see the notes after the results.", "values": {"unscreened_plasma_energy_of_free_electrons_eV": 2.05, "lowest_plasmon_eV": 1.57, "interband_onset_eV": null, "width_of_clear_window_above_plasmon_eV": 2.27, "reflectance_percent": {"450 nm": 2, "550 nm": 4, "633 nm": 1, "650 nm": 0}, "permittivity_at_633_nm": {"ε1": 1.4, "ε2": 0.21}, "dip_in_reflectance": {"wavelength_nm": 680, "reflectance_percent": 0}, "interband_ε2": {"0.5 eV": 7.5, "0.75 eV": 7.0, "1 eV": 1.2, "1.25 eV": 0.07, "1.5 eV": 0.01, "2 eV": 0.21, "3 eV": 0.34, "5 eV": 0.65}, "colour_CIELAB": {"L*": 22, "a*": -13, "b*": 5, "C*": 14}, "sunlight_absorbed_by_an_opaque_piece_percent": 65, "daylight_through_a_10_nm_film_percent": 92, "absorption_of_a_small_sphere_in_water_um2_per_um3": {"400 to 700 nm": 5.5, "700 to 1350 nm": 28}, "mean_interband_ε2_from_800_to_2500_nm": 2.8}, "structure": {"cell": {"a": 7.412}, "sites": [["Li", "6b", 0, 0.5, 0.5], ["Cu", "8c", 0.25, 0.25, 0.25], ["F", "24g", 0, 0.1868, 0.3131]], "relaxed_in": "r²SCAN", "starting_structure": "a calculated one from the Alexandria database"}, "ground_state": {"method": "r²SCAN", "program": "dft", "energy_above_hull_meV_per_atom": 37, "magnetic_order": "ferromagnetic", "kind_of_order_is_decided_in_this_method": false}, "notes_on_the_results": {"notes": ["With the transitions between bands, the lowest plasmon lies at 1.57 eV, where the mean ε₁ rises through zero and ε₂, with the free electrons' part, is 0.12.", "Up to 8 eV, the mean ε₂ of the transitions between bands has local peaks of 0.85 at 2.4 eV, 1.1 at 4.0 eV and 1.1 at 5.4 eV. It is already over 1 at 0.3 eV, the lowest energy that is looked at, so no onset is given. But it falls under 1 higher up. Counting only energies below 5 eV, it stays there longest from 1.03 eV, and that stretch ends at 3.84 eV. It stays under 1 from the plasmon up to 3.84 eV, which is a clear window of 2.27 eV.", "Between 0.5 and 5 eV, a small sphere of it in water absorbs with its most prominent peak at 1.13 eV, where its cross-section for each volume is 199 μm² per μm³ and ε is −3.5 + 0.61i. The sphere's plasmon needs ε₁ near −3.5 and a small ε₂.", "The remaining notes are on the crystal's structure and ground state.", "The magnetic order is undecided, since the lowest states are too close to rank with confidence.", "The Cu ions lie on a symmetry axis and, by a rough count from the net moment, may have their d level partly filled, and no run started from a Jahn–Teller distortion that alternates from ion to ion. So r²SCAN could have missed a gap that needs such a distortion, or an order of the orbitals or charges."]}, "run_times": {"this_property": ["r²SCAN single point with independent-particle optics (19 atoms, 8×8×8 k-mesh, 155 bands, k·p interpolation between the k-points, spin-polarised): 20 s on 16 vCPUs (AMD EPYC)."]}}